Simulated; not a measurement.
{"formula": "MnPd2O6", "space_group": "P-31m", "property": "effective masses", "method": {"name": "r²SCAN+rVV10 without spin–orbit coupling or phonons, as the bare bands' conductivity masses, averaged over each edge's carriers at 300 K", "program": "The DFT code and BoltzTraP2 26.3.1", "known_error": "We have no test on magnets or on bands as narrow as its holes', whose masses depend strongly on the functional, and whose real carriers often hop as small polarons."}, "notes": ["A carrier's mass is the harmonic mean over directions.", "The distance to the next band is the least at one k-point, among the states within 0.1 eV of the edge.", "A density-of-states mass is that of one band with both spins which would hold as many carriers.", "The moments are held in their order, which a real crystal may have lost at 300 K. Another order, even of nearly the same energy, can halve or double a heavy mass.", "Coordinates of k are in the reciprocal axes of the conventional cell.", "The remaining notes are on the crystal's structure and ground state.", "Without a U, the gap in r²SCAN+rVV10 of a compound with moments on an open d shell can be several times too narrow.", "r²SCAN+rVV10 can choose the wrong magnetic order, or give one to a crystal that really has none."], "caution": "Some of these results are doubtful; see the notes after them.", "structure": {"cell": {"a": 5.163, "c": 4.27}, "sites": [["Mn", "1a", 0, 0, 0], ["Pd", "2c", "1/3", "2/3", 0], ["O", "6k", 0.3208, 0, 0.2256]], "relaxed_in": "r²SCAN+rVV10", "starting_structure": "a calculated one from the Alexandria database"}, "values": {"electron_mass_mₑ": 0.8, "electron_masses_by_direction_mₑ": {"in the ab plane": 0.67, "along c": 1.3}, "electron_density_of_states_mass_mₑ": 0.8, "effective_density_of_conduction_states_at_300_K_per_cm3": 1.8e+19, "conduction_bottom_at": "near k = (0.66, −0.33, 0.36)", "distance_to_the_next_conduction_band_of_its_spin_eV": 0.34, "distance_to_the_conduction_bottom_of_the_other_spin_eV": 0.21, "hole_mass_mₑ": 3.1, "hole_masses_by_direction_mₑ": {"in the ab plane": 2.8, "along c": 4.0}, "hole_density_of_states_mass_mₑ": 6.1, "effective_density_of_valence_states_at_300_K_per_cm3": 3.8e+20, "valence_top_at": "near k = (0.25, −0.12, 0.47)", "distance_to_the_next_valence_band_of_its_spin_eV": 0.53, "distance_to_the_valence_top_of_the_other_spin_eV": 0.45}, "ground_state": {"method": "r²SCAN+rVV10", "program": "dft", "energy_above_hull_meV_per_atom": 70, "magnetic_order": "ferromagnetic", "kind_of_order_is_decided_in_this_method": false}, "notes_on_the_results": {"notes": ["The gap of these bands, 1.17 eV, is well under HSE06's, 2.60, but HSE06 can overstate the gaps of such compounds, so either may be the nearer.", "The remaining notes are on the crystal's structure and ground state.", "The magnetic order is undecided, since the lowest states are too close to rank with confidence.", "The gap depends on the order: in r²SCAN+rVV10 and on the same k-points, another state, with opposed spins and no net moment, has a gap that is 0.20 eV wider."]}, "run_times": {"this_property": ["r²SCAN+rVV10 single point with band energies, 5 runs (9 atoms, 490 k-points, spin-polarised): from 9 s to 14 s (both of those: bands at 320 k-points) on 16 vCPUs (AMD EPYC), summing to 56 s.", "r²SCAN+rVV10 single point with band energies (9 atoms, 490 k-points, bands at 2 k-points, spin-polarised): 19 s on 4 vCPUs (AMD EPYC).", "BoltzTraP2, band interpolation and Boltzmann transport (9 atoms, 8 bands, 468 irreducible k-points): 20 s on 4 vCPUs (AMD EPYC).", "Together these used 18 vCPU-minutes."]}}